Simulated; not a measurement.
{"formula": "CuScSnS4", "space_group": "Imma", "property": "Mössbauer parameters", "of": {"nucleus": "119Sn"}, "method": {"name": "r²SCAN", "program": "dft", "known_error": "In our tests its isomer shifts missed 27 measured ones by 0.12 mm/s on average, and its splittings were typically a quarter off, and too large for tin(II)."}, "notes": ["The parameters are for atoms at rest. Velocities are for the γ ray of 23.87 keV. The splitting has the sign of eQVzz, for the excited level's tabulated quadrupole moment Q of −132 mb (Stone, IAEA, INDC(NDS)-0833, 2021).", "The isomer shift is against CaSnO₃ or SnO₂, from the density at the nucleus by a straight line that is fitted to the measured shifts of 27 sites. How well it ranks similar crystals hasn't been tested.", "Spin–orbit coupling is left out, which can move the gradients at and beside Sn. In our tests it moved some heavy elements' by next to nothing, and Bi's in Bi₂Se₃ by over half.", "The remaining notes are on the crystal's structure and ground state.", "r²SCAN puts Cu's and Ag's filled d levels too high, so such a compound's gap is typically 0.6 to 1.1 eV too narrow, and can close."], "values": {"sites": {"Sn": {"isomer_shift_mm_per_s": 1.3, "quadrupole_splitting_mm_per_s": 0.21, "Vzz_1e21_V_per_m2": -2.49, "asymmetry": 0.4, "Vzz_axis": "at 23° to its shortest bond (to S)"}}}, "structure": {"cell": {"a": 7.334, "b": 7.448, "c": 10.45}, "sites": [["Cu", "4e", 0, 0.25, 0.6342], ["Sc", "4c", 0.25, 0.25, 0.25], ["Sn", "4a", 0, 0, 0], ["S", "8h", 0, 0.0084, 0.2461], ["S", "8i", 0.2463, 0.25, 0.0006]], "relaxed_in": "r²SCAN", "starting_structure": "a calculated one from the Alexandria database"}, "ground_state": {"method": "r²SCAN", "program": "dft", "energy_above_hull_meV_per_atom": 3, "magnetic_order": "none"}, "notes_on_the_results": {"notes": ["By Löwdin's projections, Sn's valence shell holds 1.21 s and 1.96 p electrons, of which the p orbital along the axis of Vzz holds 0.66 electrons, and the two across it 0.65 each on average. These counts move charge from anions to cations, so they compare only between sites with like neighbours, and to about 0.03 electron. In our tests an imbalance of under 0.2 electron followed the gradient poorly. In a few test crystals an s electron was worth about +3.6 mm/s of shift, and a p electron −0.4."]}, "run_times": {"this_property": ["r²SCAN single point with electric field gradients (14 atoms, 5×5×5 k-mesh): 19 s on 4 vCPUs (AMD EPYC).", "r²SCAN single point (14 atoms, 5×5×5 k-mesh): 22 s on 4 vCPUs (AMD EPYC).", "Together these used 2.7 vCPU-minutes."]}}